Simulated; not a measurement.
{"formula": "RbSnS3", "space_group": "P-1", "property": "refractive index and optical absorption", "method": {"name": "r²SCAN+rVV10 by independent particles, moved to HSE06's gap, without excitons, local fields, phonons or spin–orbit coupling", "program": "dft", "known_error": "In our tests on 54 crystals with direct gaps over 1.2 eV, it missed the refractive index measured below the gap by 3% on average, while Abbe numbers were about a quarter too high, and absorption near the edge was often only half the measured."}, "notes": ["Local fields, which are strong in a molecule or a molecular ion, would lower the index most along its bonds, and can halve the birefringence.", "The onsets share the error of HSE06's gap. In our tests on 150 semiconductors to which it gave 1 to 4 eV, HSE06 missed the measured gap by 0.3 eV on average, and was up to about 1 eV too narrow in ionic ones.", "Coordinates of k are in the reciprocal axes of the conventional cell.", "The remaining notes are on the crystal's structure and ground state.", "The gap in r²SCAN+rVV10 is typically 20 to 30% too narrow, by our tests."], "caution": "Some of these results are doubtful; see the notes after them.", "structure": {"cell": {"a": 6.694, "b": 6.616, "c": 7.761, "alpha": 94.58, "beta": 115.9, "gamma": 109.68}, "sites": [["Rb", "2i", 0.2385, 0.1875, 0.3652], ["Sn", "2i", 0.2249, 0.5227, 0.9247], ["S", "2i", 0.1723, 0.6212, 0.6077], ["S", "2i", 0.2358, 0.6933, 0.2195], ["S", "2i", 0.3266, 0.205, 0.9451]], "relaxed_in": "r²SCAN+rVV10", "starting_structure": "a calculated one, made by putting other elements into a structure from the Materials Project or the Crystallography Open Database and relaxing it with the learned potential PET-OMat"}, "values": {"refractive_index_at_long_wavelengths": 2.23, "electronic_permittivity": 4.99, "refractive_index_at_589_nm": 2.37, "refractive_index_at_589_nm_by_polarisation": {"along b": 2.15, "at 19° from a": 2.41, "perpendicular to the ab plane": 2.53}, "birefringence_at_long_wavelengths": 0.293, "birefringence_at_589_nm": 0.386, "abbe_number": null, "onset_of_direct_absorption_at_1_per_μm_eV": 2.77, "onset_above_band_gap_eV": 0.26, "onset_of_direct_absorption_at_10_per_μm_eV": 3.4, "direct_absorption_at_589_nm_per_μm": 0, "efficiency_of_an_ideal_solar_cell_0.5_μm_thick_by_direct_absorption_percent": 6.0}, "ground_state": {"method": "r²SCAN+rVV10", "program": "dft", "energy_above_hull_meV_per_atom": 9, "magnetic_order": "none"}, "notes_on_the_results": {"notes": ["Every transition is moved up by 0.69 eV, which makes the least direct gap 2.76 eV, as in HSE06. The band gap in HSE06 is 2.51 eV, and without phonons nothing is absorbed between the two.", "The transition across r²SCAN+rVV10's least direct gap, at the zone-boundary point k = (0, 0.5, 0), is weak: its Kane energy 2|p|²/m is 0.07 eV, as a mean over polarisations. The first transition at that point whose mean Kane energy is 1 eV or more lies 1.88 eV higher.", "Some polarisation reaches 1 per μm at 2.76 eV, and at 3.33 eV all of them do, a spread of 0.57 eV. The first polarisation lies at 34° from c and the last at 54° from a, 84° apart.", "Up to 10 eV, the mean ε₂, smoothed by 0.1 eV, has peaks of 7.6 at 6.5 eV, 7.4 at 7.3 eV and 5.6 at 8.6 eV.", "The mean index rises by 0.1331 from 656 to 486 nm, for an Abbe number of 10.3, which doesn't count, since with phonons the crystal would absorb some of that light across its indirect gap.", "Sunlight (AM1.5G) offers 6.1 mA/cm² above the band gap of 2.51 eV, of which a film 500 nm thick on a mirror, with no reflection at its front, absorbs 3.0 by direct transitions. With only the radiative loss of a perfect absorber with that gap, a film's efficiency would be 6.0%."]}, "run_times": {"this_property": ["HSE06 single point with band energies (10 atoms, 36 k-points, bands at 7 k-points): 21 s on 16 vCPUs (AMD EPYC).", "r²SCAN+rVV10 single point with independent-particle optics (10 atoms, 72 k-points, 92 bands, k·p interpolation between the k-points): 1.7 min on 4 vCPUs (Intel Xeon).", "r²SCAN+rVV10 single point with independent-particle optics (10 atoms, 72 k-points, 1 k-point for the optics, 19 empty bands): 19 s on 16 vCPUs (Intel Xeon).", "Together these used 18 vCPU-minutes."]}}